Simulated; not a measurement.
{"material": "amorphous Si₆₁Bi₃₉ oxide", "nominal_atomic_percent": {"Bi": 13.9, "O": 64.35, "Si": 21.75}, "how_its_cells_were_made": "The learned potential PET-MAD-S 1.6 cooled 6 melts of about 101 atoms (starting temperature 3800 to 4200 K) at 84 to 91 K/ps, with its pressure corrected to DFT's, to 45% of their starting temperature, and then to 300 K in a few ps. VASP, in r²SCAN+rVV10 without spin, then relaxed each glass's atoms and volume at 0 K. Springs kept the hot anions from pairing. So fast a quench leaves more disorder than a real glass has, and the composition may really crystallise or unmix.", "cells": 6, "density": {"method": "The volume that VASP's r²SCAN+rVV10 gave after the learned potential's quench.", "known_error": "It was 4% from the measured density (root mean square) in 45 oxide glasses and dense films.", "g_per_cm3": 4.99}, "thermal_conductivity": {"method": "Calculated by the harmonic theory of Allen and Feldman, in r²SCAN+rVV10 without spin, by our plane-wave PAW DFT code. That relaxed each cell's atoms again at its volume, to 0.003 eV/Å, and found its force constants by perturbation theory, at 500 eV and Γ. They were interpolated to 4×4×4 wavevectors, with the long-ranged forces of the Born charges. A mode's diffusivity sums its couplings to the others by the heat flux, and we gave that sum's delta function a Gaussian's standard deviation of 1.2 to 1.3 meV, which is four spacings of the lower half of the modes. The modes have Bose–Einstein statistics, and the structure is frozen at every temperature. Anharmonicity, the long free paths of sound waves, any electrons' heat and a film's interfaces are left out.", "known_error": "It usually reads low, and it failed its check on films. For about 55 bulk oxide glasses at room temperature, it gave a median 0.8 of the measured value, and 0.65 to 1.1 for eight in ten. About a quarter of those were measured as diffusivities, which we multiplied by our own heat capacities. For 19 oxide and nitride films the median was 0.8 too, but that range was 0.5 to 1.6, and it predicted the changes between one laboratory's films no better than assuming none. In–Zn and In–Ga–Zn oxides read 0.45 to 0.75, and no oxide of Hf or Zr could be checked. Other temperatures are nearly unchecked, and the cold values can be much lower still, as Si₃N₄'s was at 100 K.", "numerical_tests": "In tests on three to fourteen oxide cells each, other k-points, a higher cutoff or HSE06 moved the value at 300 K by under 2%. Twice the atoms moved Al₂O₃'s by 2%, and SiO₂'s by −1 ± 8%. VASP's force constants, with our own sum, agreed within 3% in two cells.", "at_300_k_w_per_m_k": 0.478, "its_standard_error_over_the_cells": 0.01, "by_cell_at_300_k_w_per_m_k": {"1": 0.491, "2": 0.51, "3": 0.493, "4": 0.477, "5": 0.455, "6": 0.44}, "thermal_diffusivity_at_300_k_mm2_per_s": 0.258, "by_temperature_w_per_m_k": {"100 K": 0.267, "150 K": 0.346, "200 K": 0.402, "250 K": 0.445, "300 K": 0.478, "400 K": 0.524, "500 K": 0.554, "600 K": 0.574}}, "minimum_thermal_conductivity": {"method": "Cahill and Pohl's formula, for comparison, with the speeds of sound from Voigt's averages of VASP's r²SCAN+rVV10 elastic constants. For those a learned potential proposed how the ions follow a strain.", "known_error": "For about 75 oxides and nitrides, the value at 300 K was a median 1.0 times the measured one, and 0.7 to 1.6 for eight in ten. Such cells' Young's moduli average about a fifth under the measured ones, so the speeds are probably a tenth low.", "longitudinal_and_transverse_speeds_km_per_s": [3.42, 2.05], "at_300_k_w_per_m_k": 0.65, "at_high_temperature_w_per_m_k": 0.68}, "thermodynamics": {"method": "Our harmonic sums over the same r²SCAN+rVV10 modes of our DFT code, at constant volume.", "known_error": "They weren't checked against measurements. They leave out anharmonicity, expansion, the glass transition and the configurational entropy.", "heat_capacity_j_per_g_k": {"100 K": 0.167, "150 K": 0.235, "200 K": 0.29, "250 K": 0.335, "300 K": 0.371, "400 K": 0.423, "500 K": 0.458, "600 K": 0.481}, "vibrational_entropy_at_300_k_j_per_k_and_mole_of_atoms": 19.6, "zero_point_energy_mev_per_atom": 85.1}, "vibrations": {"method": "Our sums over the same harmonic r²SCAN+rVV10 modes and Allen–Feldman diffusivities of our DFT code, with the cells pooled. A participation ratio is 1 where all atoms share a mode's energy equally.", "known_error": "They weren't checked against measurements. In four cells of various glasses, VASP's wavenumbers agreed within about 5 cm⁻¹ (root mean square). So small a cell describes the lowest band poorly, and overstates a localised mode's participation ratio.", "columns": ["per cent of the modes", "their mean diffusivity in mm²/s", "per cent of the conductivity at 300 K", "their mean participation ratio at Γ", "per cent of the infrared intensity at Γ, by the Born charges of every cell"], "by_wavenumber_per_cm": {"0 to 100": [13.6, 0.39, 30.3, 0.18, 0.8], "100 to 200": [14.5, 0.291, 23.2, 0.38, 3.7], "200 to 300": [12.1, 0.25, 15.5, 0.37, 4.0], "300 to 400": [11.6, 0.214, 11.3, 0.36, 5.5], "400 to 500": [11.4, 0.206, 9.3, 0.36, 11.1], "500 to 600": [7.4, 0.169, 4.3, 0.25, 6.0], "600 to 700": [4.0, 0.105, 1.1, 0.2, 3.3], "700 to 800": [4.2, 0.126, 1.1, 0.19, 4.4], "800 to 900": [4.4, 0.066, 0.5, 0.1, 11.2], "900 to 1000": [7.5, 0.174, 1.7, 0.17, 26.0], "1000 to 1100": [6.4, 0.227, 1.4, 0.16, 18.0], "1100 to 1200": [2.6, 0.159, 0.3, 0.07, 5.7], "1200 to 1300": [0.1, 0.031, 0.0, 0.02, 0.3]}}, "dielectric_response": {"method": "Perturbation theory in r²SCAN+rVV10 by our DFT code, on a shifted 2×2×2 mesh, with the ions' part from the harmonic modes at Γ. One soft mode can dominate that part in a cell, so these are medians over every cell.", "known_error": "These weren't themselves checked against measurements. In 356 oxide cells both constants were a median 2% above those of a method in VASP, whose static constant erred by about 25% against measured oxides. That one was 1.6 to 1.8 times too high for five of nine films with much La or Zr, and only 0.4 to 0.6 of the four highest measured constants, those of Nb₂O₅, SrTa₂O₆, LaLuO₃ and a bismuth borate.", "electronic_dielectric_constant": 3.16, "static_dielectric_constant": 9.71, "mean_born_charges_e": {"Bi": 3.61, "O": -1.92, "Si": 3.39}}, "run_times": ["r²SCAN+rVV10 relaxation, perturbation theory with a field and Allen–Feldman sums in our DFT code, 6 runs (101 atoms): 564 to 638 s each on 16 vCPUs (AMD EPYC)."]}